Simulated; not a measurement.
{"formula": "KYF4", "space_group": "P3_1", "property": "refractive index and optical absorption", "method": {"name": "r²SCAN by independent particles, moved to HSE06's gap, without excitons, local fields, phonons or spin–orbit coupling", "program": "dft", "known_error": "In our tests on 54 crystals with direct gaps over 1.2 eV, it missed the refractive index measured below the gap by 3% on average, while Abbe numbers were about a quarter too high, and absorption near the edge was often only half the measured."}, "notes": ["The onsets rest on HSE06's gap, which is too narrow in such halides, and leave out excitons, which lower a real edge and so take back part of that error. In our tests on five, that gap lay from 1.5 eV under the measured edge of absorption to 0.3 above it.", "The remaining notes are on the crystal's structure and ground state.", "The gap of a halide in r²SCAN is typically 25 to 35% too narrow, by our tests."], "caution": "The crystal's structure or ground state is in some doubt; see the notes after the results.", "values": {"refractive_index_at_long_wavelengths": 1.44, "electronic_permittivity": 2.08, "refractive_index_at_589_nm": 1.45, "refractive_index_at_589_nm_by_polarisation": {"across c": 1.45, "along c": 1.44}, "birefringence_at_long_wavelengths": 0.011, "birefringence_at_589_nm": 0.012, "abbe_number": 100, "onset_of_direct_absorption_at_1_per_μm_eV": 9.32, "onset_above_band_gap_eV": 0.16, "onset_of_direct_absorption_at_10_per_μm_eV": 10.16, "direct_absorption_at_589_nm_per_μm": 0, "efficiency_of_an_ideal_solar_cell_0.5_μm_thick_by_direct_absorption_percent": 0.0}, "structure": {"cell": {"a": 8.137, "c": 10.139}, "sites": [["K", "3a", -0.0011, 0.1665, 0], ["K", "3a", 0.5002, 0.1535, 0.9708], ["Y", "3a", 0.1534, 0.4966, 0.6439], ["Y", "3a", 0.3404, 0.3083, 0.3141], ["F", "3a", 0.0086, 0.6164, 0.7617], ["F", "3a", 0.0465, 0.1849, 0.2573], ["F", "3a", 0.0824, 0.7341, 0.1896], ["F", "3a", 0.136, 0.6428, 0.4587], ["F", "3a", 0.2165, 0.6179, 0.9741], ["F", "3a", 0.2279, 0.0172, 0.4113], ["F", "3a", 0.4595, 0.1396, 0.2243], ["F", "3a", 0.5301, 0.1594, 0.7165]], "relaxed_in": "r²SCAN", "starting_structure": "a calculated one from the Materials Cloud three-dimensional crystals database, as copied in the data set Massive Atomic Diversity"}, "ground_state": {"method": "r²SCAN", "program": "dft", "energy_above_hull_meV_per_atom": 14, "magnetic_order": "none"}, "notes_on_the_results": {"notes": ["Every transition is moved up by 1.38 eV, which makes the least direct gap 9.19 eV, as in HSE06. The band gap in HSE06 is 9.16 eV, and without phonons nothing is absorbed between the two.", "The transition across r²SCAN's least direct gap, at Γ, is weak: its Kane energy 2|p|²/m is 0.66 eV, as a mean over polarisations (0.93 across c and 0.12 along c). That is summed over the 3 transitions within about 0.03 eV of the lowest. The first transition at that point whose mean Kane energy is 1 eV or more lies 0.17 eV higher.", "The polarisations' onsets lie close together: their spread, from where one reaches 1 per μm to where all do, is 0.08 eV.", "Up to 16 eV, the mean ε₂, smoothed by 0.1 eV, has peaks of 2.3 at 11.6 eV and 2.4 at 12.9 eV.", "The remaining notes are on the crystal's structure and ground state.", "The crystal lies 14 meV per atom above another structure of this formula, one built by analogy with a form of KGdF₄, in space group Pnma."]}, "run_times": {"this_property": ["HSE06 single point with band energies (36 atoms, 12 k-points, bands at 3 k-points): 75 s on 16 vCPUs (AMD EPYC).", "r²SCAN single point with independent-particle optics (36 atoms, 36 k-points, 319 bands, k·p interpolation between the k-points): 58 s on 16 vCPUs (AMD EPYC).", "r²SCAN single point with independent-particle optics (36 atoms, 36 k-points, 1 k-point for the optics, 125 empty bands): 17 s on 16 vCPUs (AMD EPYC).", "Together these used 40 vCPU-minutes."]}}